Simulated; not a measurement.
{"formula": "RbNdS2", "space_group": "R-3m", "property": "effective masses", "method": {"name": "r²SCAN+rVV10 without spin–orbit coupling or phonons, as the bare bands' conductivity masses, averaged over each edge's carriers at 300 K", "program": "Our DFT code and BoltzTraP2 26.3.1", "known_error": "We have no test with 4f electrons in the core, and in our tests against HSE06 with spin–orbit coupling, r²SCAN's mean masses were 8% off for the electrons of 12 semiconductors and 13% off for the holes of nine, which were mostly too light."}, "notes": ["A carrier's mass is the harmonic mean over directions.", "The distance to the next band is the least at one k-point, among the states within 0.1 eV of the edge.", "Real 4f levels, which are left out, can lie within the gap, and then take the place of a band edge.", "Spin–orbit coupling splits a degenerate valence top, and can make the holes' density-of-states mass lighter.", "Coordinates of k are in the reciprocal axes of the conventional cell.", "The remaining notes are on the crystal's structure and ground state.", "Nd is calculated as trivalent, with its 4f electrons held in the core, so their moment and levels are left out. Its PAW file is pslibrary's, regenerated with an added f projector that was set by agreement with VASP.", "The gap in r²SCAN+rVV10 is usually too narrow, but the 4f levels that are left out, above all Pr's and Tb's, can really lie inside a wide gap, and make the real one narrower still."], "values": {"electron_mass_mₑ": 0.56, "electron_masses_by_direction_mₑ": {"in the ab plane": 0.5, "along c": 0.71}, "electron_density_of_states_mass_mₑ": 1.4, "effective_density_of_conduction_states_at_300_K_per_cm3": 4e+19, "conduction_bottom_at": "zone-boundary point k = (0, 0.5, 1)", "distance_to_the_next_conduction_band_eV": 2.5, "hole_mass_mₑ": 0.93, "hole_masses_by_direction_mₑ": {"in the ab plane": 0.68, "along c": 3.8}, "hole_density_of_states_mass_mₑ": 1.8, "effective_density_of_valence_states_at_300_K_per_cm3": 6.2e+19, "valence_top_at": "Γ", "distance_to_the_next_valence_band_eV": 0.0}, "structure": {"cell": {"a": 4.193, "c": 22.887}, "sites": [["Rb", "3a", 0, 0, 0], ["Nd", "3b", 0, 0, 0.5], ["S", "6c", 0, 0, 0.2334]], "relaxed_in": "r²SCAN+rVV10", "starting_structure": "a measured one from the Crystallography Open Database"}, "ground_state": {"method": "r²SCAN+rVV10", "program": "our DFT code", "energy_above_hull_meV_per_atom": 0, "magnetic_order_without_4f_moments": "none"}, "notes_on_the_results": {"notes": ["Two bands meet at the valence top.", "The remaining notes are on the crystal's structure and ground state.", "An estimate puts this formula's other structure higher. It rests on a stored DFT result in VASP's r²SCAN+rVV10, shifted by a fit to the scale of our DFT code's r²SCAN+rVV10. Only the shift depends on a structure that a learned potential relaxed."]}, "run_times": {"this_property": ["Our DFT code, r²SCAN+rVV10 single point with band energies, 6 runs (4 atoms, 100 k-points): from 6 s (bands at 58 k-points) to 11 s (bands at 273 k-points) on 4 vCPUs (AMD EPYC), summing to 52 s.", "BoltzTraP2, band interpolation and Boltzmann transport (4 atoms, 4 bands, 613 irreducible k-points): 41 s on 4 vCPUs (AMD EPYC).", "Together these used 6.2 vCPU-minutes."]}}